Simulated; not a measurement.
{"formula": "Ta3V2W4", "space_group": "P-3m1", "property": "optical response and colour of a metal", "method": {"name": "r²SCAN", "program": "dft", "known_error": "In our tests on 21 metals, its reflectance near 633 nm missed the measured one by 4 percentage points in the median, but by 19 to 28 in copper, TiN and AuAl₂, and in an earlier test by 38 in VN."}, "notes": ["The spectrum is that of independent particles, without local fields or spin–orbit coupling. The free electrons' damping isn't calculated, but taken as 0.1 eV. The transitions between bands are smeared by 0.1 eV, and their lifetimes, which would smooth peaks and dips, are left out.", "A reflectance is a flat surface's at normal incidence, and the colour is that of its mirror reflection in daylight. They and ε are means over polarisations. The film is free-standing and has that mean ε, and the sunlight is AM1.5G. The sphere is far smaller than the wavelength, and a value for a range is a mean over photon energy.", "The lowest plasmon is taken as the first energy at which ε₁ rises through zero with an ε₂ under 2, or under 5 if that zero is sharp. The strongest peak of energy loss can lie far higher. Over 8 eV ε₁ often grazes zero, so the plasmon can be many eV wide, and another zero could have counted. Its energy hasn't been tested against measurement."], "values": {"unscreened_plasma_energy_of_free_electrons_eV": 6.35, "least_unscreened_plasma_energy_over_polarisations_eV": 5.81, "polarisation_of_plasmon_and_onset": "across c", "lowest_plasmon_eV": 23.5, "interband_onset_eV": null, "reflectance_percent": {"450 nm": 55, "550 nm": 57, "633 nm": 58, "650 nm": 58}, "permittivity_at_633_nm": {"ε1": -1.6, "ε2": 25}, "interband_ε2": {"0.5 eV": 85, "0.75 eV": 39, "1 eV": 25, "1.25 eV": 21, "1.5 eV": 23, "2 eV": 24, "3 eV": 19, "5 eV": 24}, "plasmonic_quality_−ε1/ε2_at_633_nm": 0.06, "colour_CIELAB": {"L*": 80, "a*": 1, "b*": 1, "C*": 2}, "sunlight_absorbed_by_an_opaque_piece_percent": 35, "daylight_through_a_10_nm_film_percent": 19, "width_of_hyperbolic_range_eV": 0.0, "absorption_of_a_small_sphere_in_water_um2_per_um3": {"400 to 700 nm": 12, "700 to 1350 nm": 4.8}, "mean_interband_ε2_from_800_to_2500_nm": 33}, "structure": {"cell": {"a": 4.498, "c": 8.188}, "sites": [["Ta", "1a", 0, 0, 0], ["Ta", "2d", "1/3", "2/3", 0.4393], ["V", "2d", "1/3", "2/3", 0.7839], ["W", "2c", 0, 0, 0.333], ["W", "2d", "1/3", "2/3", 0.1098]], "relaxed_in": "r²SCAN", "starting_structure": "a calculated one from the Alexandria database"}, "ground_state": {"method": "r²SCAN", "program": "dft", "energy_above_hull_meV_per_atom": 109, "magnetic_order": "none"}, "notes_on_the_results": {"notes": ["The free electrons' plasma energy is 6.35 eV (6.6 across c and 5.8 along c). The plasmon is given for light polarised across c, where the crystal conducts best. That polarisation's ε₁ first rises through zero at 3.73 eV, but with an ε₂ of 14 that is too damped to count as a plasmon. The lowest zero that is sharp, or has little loss, is the plasmon at 23.50 eV.", "Up to 8 eV, the mean ε₂ of the transitions between bands has a local peak of 23 at 5.0 eV. For light polarised across c, the ε₂ of the transitions between bands is already over 1 at 0.3 eV, the lowest energy that is looked at, so no onset is given. A clear window, in which it stays under 1 just above the plasmon, is looked for only where the plasmon lies under 5 eV.", "Between 0.5 and 5 eV, a small sphere of it in water absorbs with its most prominent peak at 4.04 eV, where its cross-section for each volume is 30 μm² per μm³ and ε is 0.82 + 13i for the polarisation that absorbs most. The sphere's plasmon needs ε₁ near −3.5 and a small ε₂.", "From 3.74 eV to 3.96 eV, ε₁ is negative for one polarisation and positive for another. But to count as hyperbolic it has to be larger in size than ε₂ in both, and no such range is 0.05 eV wide. Within that stretch it comes nearest at 3.81 eV, where ε is 0.45 + 14i across c and −0.49 + 14i along c."]}, "run_times": {"this_property": ["r²SCAN single point with independent-particle optics (9 atoms, 450 k-points, 152 bands, k·p interpolation between the k-points): 2.9 min on 4 vCPUs (Intel Xeon)."]}}